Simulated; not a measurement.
{"formula": "Cd5OS4", "space_group": "I-4m2", "property": "point defect", "of": {"defect": "Tb on Cd's site", "site": ["Cd", "4e", 0, 0, 0.2165]}, "method": {"name": "HSE06 supercell at one k-point, with the atoms held where r²SCAN left them after a search in PBEsol, and corrected for its size, with the 4f electrons of Tb held in the core, as many as Tb³⁺ has", "program": "VASP 6.6.1, with our DFT code for the band gap and the permittivities, and pydefect 0.10.1 for the correction", "known_error": "This sort of defect wasn't checked systematically, but donors' levels deeper than 0.1 eV were 0.3 eV from measured ones on average, and anion vacancies' 0.5 eV; any level at which the 4f shell of Tb gains or loses an electron is missing, and so is any charge that needs one."}, "notes": ["Only the nearest neighbours are listed, so longer bonds may be left out.", "A shallow level's depth isn't the hybrid's own, since the model takes its mass and permittivity from the study in r²SCAN.", "The remaining notes are on the crystal's structure and ground state.", "The gap of an oxide of Zn, Cd, In or tetravalent Sn in r²SCAN is often half the real one."], "caution": "Some of these results are doubtful; see the notes after them.", "structure": {"cell": {"a": 4.093, "c": 27.639}, "sites": [["Cd", "2a", 0, 0, 0], ["Cd", "4e", 0, 0, 0.2165], ["Cd", "4e", 0, 0, 0.3913], ["O", "2c", 0, 0.5, 0.25], ["S", "4f", 0, 0.5, 0.0543], ["S", "4f", 0, 0.5, 0.6627]], "relaxed_in": "r²SCAN", "starting_structure": "a calculated one, made by putting other elements into a structure from the Materials Project or the Crystallography Open Database and relaxing it with the learned potential PET-OMat"}, "values": {"host_band_gap_eV": 1.74, "stable_charges": [1, 0], "transition_levels": [{"charges": "+1/0", "above_valence_band_eV": 1.72, "below_conduction_band_eV": 0.02, "kind": "shallow donor"}]}, "ground_state": {"method": "r²SCAN", "program": "our DFT code", "energy_above_hull_meV_per_atom": 48, "magnetic_order": "none"}, "notes_on_the_results": {"notes": ["Charges from +1 to −1 were calculated, in a supercell of 90 atoms whose images lie 12.3 Å apart. There, at one mean-value k-point, away from Γ, VASP relaxed ten defect structures with PBEsol, and then, with r²SCAN, the best at each charge that the defect held. A relaxation stops, often at its first step in the second functional, once it is predicted to gain under 4 meV more in the first or 8 meV in the second, and that gain is counted. One that runs out of steps may have up to 50 meV left. The size correction (after Kumagai and Oba) uses a static permittivity of 9.7 to 10.2 by axis. Of three sites it is on the one that is lowest at a charge of +1, by 1.56 and 1.59 eV in PBEsol. Its other charges were started only there, and on another site its levels may differ.", "VASP then ran HSE06 on two of the defect's structures and on the perfect cell, with the atoms held. Those are the states that were stable in r²SCAN or might become so, and the hybrid hasn't tested any other charge. The valence-band top is the perfect cell's highest level, moved by r²SCAN's step from its k-point to the true top, and the gap of 1.7 eV is HSE06's by our DFT code.", "As the Fermi level rises through the gap, the defect's charge goes from +1 to 0. (+1/0) is shallow: no deeper state of its electron was found, and a hydrogen-like model with a calculated band mass of 0.16 free-electron masses binds it by roughly 0.022 eV. No negative state was found to be stable in the gap.", "Counting from the valence-band top, the study from r²SCAN's energies, in the same gap, has (+1/0) shallow, about 0.022 eV from the conduction-band bottom by a hydrogen-like model.", "At a charge of +1, it has 2 O at 2.16 Å and 2 S at 2.65 Å, where Cd had 2 O at 2.25 Å and 2 S at 2.53 Å.", "In HSE06 some of the charge is in a band at a charge of 0, so that state is left out.", "The 4f electrons of Tb are held in the core, so any band edge, level or trapping that they would bring is left out. At a charge of −1 the extra electrons spread widely from each of the search's usual starting structures that settled in PBEsol, whose conduction band lies too low. So three distorted starting structures were relaxed again at a k-point where that band lies 0.71 eV higher. None gave a settled structure with those electrons localised in the gap. A DX centre isn't ruled out.", "These further numbers aren't settled. A state at a charge of 0 isn't counted, since some of the charge is in a band. If it is counted, then by HSE06's own states, at +1 and 0, (+1/0) lies 0.51 eV inside the conduction band. The energy of so spread an electron depends on the cell. At its one k-point, the perfect crystal's lowest empty level lies 0.72 eV above the conduction-band bottom, and the electron gains up to 0.06 eV by exchange with itself."]}, "run_times": {"this_property": ["Our DFT code, r²SCAN single point (10 atoms, 49 k-points): 9 s on 4 vCPUs (AMD EPYC).", "Our DFT code, HSE06 single point with band energies (10 atoms, 81 k-points, bands at 1 k-point): 65 s on 16 vCPUs (AMD EPYC).", "Our DFT code, r²SCAN single point with band energies (10 atoms, 147 k-points, bands at 4 k-points): 14 s on 4 vCPUs (AMD EPYC).", "Our DFT code, r²SCAN DFPT Γ-point phonons, permittivity and Born charges with their ground state (10 atoms, 128 k-points, further k-points of its own for the field's response): 92 s on 16 vCPUs (AMD EPYC).", "pydefect, finite-size charge corrections, 10 runs: 2 to 3 s each on 4 vCPUs (AMD EPYC), summing to 28 s.", "Its runs, timed or not, include those on the perfect crystal, and the semilocal search for the defect's structures."]}}